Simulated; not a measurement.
{"title": "Diffusion of Pd through ε-TaN, by Ta vacancies", "series": ["Guests in ε-TaN, on the Ta site", "Pd in conducting nitrides, on a metal's site"], "method": "Plane-wave PAW DFT in our DFT code, in a neutral periodic cell of the ideal crystal, of fixed size, at 0 K, with no zero-point energy or spin–orbit coupling. The learned potential PET-OMat-S 1.0 proposed starting structures, and gives none of the values. r²SCAN relaxed them with quicker settings: a 2×2×2 k-mesh, a smearing of 0.2 eV, coarser grids, larger cores for a host's late metals, and plane waves that fade out around 390 eV. r²SCAN's energies are single points at those structures, on a 5×4×4 mesh (interpolated from a coarser one) with that cutoff at 510 eV and a search for lower electronic and magnetic states, and are extrapolated from a smearing of 0.1 eV to none. PBEsol, RPBE and optB86b-vdW gave single points on the coarse mesh, with spin only where r²SCAN has moments and with those structures stretched to each one's own lattice, and take r²SCAN's correction for the mesh. Tantalum has 13 valence electrons.", "search": "The potential found 37 forms and tried 159 paths between them. r²SCAN then made 26 relaxations, screened the saddles that could matter by single points, and made 19 climbing-image elastic bands, from bent starts. No saddle's vibrations were calculated. The search allows one vacancy, within 6.1 Å of the guest, and at most one host atom on a wrong site, so it leaves out clusters of vacancies. This is diffusion through the perfect lattice, while in a real film grain boundaries are often much faster.", "definitions": "The migration barrier is the highest saddle of the lowest path found on which the guest can travel without end, over the defect's lowest form. The pair has to travel as a whole, so the vacancy must also get round the guest, or leave it and come back. A binding energy is positive where the two attract. The activation energies are the highest saddle over the lone guest on its site, with and without the cost of making the vacancy, and hold at low temperature while few guests are paired. But where a vacancy costs less than the binding energy, most guests on these sites are paired in equilibrium, so the one with equilibrium vacancies counts from the pair, and equals the migration barrier. Clusters aren't allowed for. A guest that prefers another sort of site has to pay that difference too. A removed host atom goes to a reservoir at either of two limits. Each is where the host meets that pure element (body-centred cubic Ta; N₂ gas) or, if that comes first, where the other element's vacancies cost nothing. Each method has its own limits, which are named as in r²SCAN. These are outer bounds, which ignore antisites, the host's other compounds and any that the guest would form. A relaxation volume is by how much the defect would swell the crystal at a fixed shape (which the bulk modulus also assumes), and directions are on the conventional cell's three axes.", "known_errors": "Against measurements, the main method's activation energies with equilibrium vacancies, taken at a pure element's chemical potential or midway between the two and not at these records' narrower limits, were 51% off on average (2.25 eV, and at worst 101% too high, for Mo in MoSi₂) for 10 cases in TiC, ZrC, NbC, NiAl, MoSi₂, TiSi₂, CoSi₂ and TiN, and 9 were too high. That misses our mark for the values. The other functionals erred alike. The cell's size and the search's limits explain a part. The rest, which wasn't tested, is probably that real samples are off stoichiometry, and diffuse by clusters of defects or along boundaries. So diffusion in a real film may be many decades faster. The barrier wasn't checked apart from the other terms. In tests, a final mesh 1.6 times as dense moved 9 barriers by 0.01 eV on average (0.4% of their size, and 0.03 eV at most), and 21 vacancies' formation energies by 0.03 eV on average (1.4% of their size, and 0.13 eV at most). Cells of twice the size moved 14 barriers by 0.09 eV on average (3.0% of their size, and 0.39 eV at most), and 12 vacancies' formation energies by 0.07 eV on average (2.3% of their size, and 0.29 eV at most). VASP in our DFT code's place moved 7 barriers by 0.01 eV on average (0.3% of their size, and 0.02 eV at most), and 4 vacancies' formation energies by 0.01 eV on average (0.3% of their size, and 0.02 eV at most). The search can miss a lower path or form. Of 53 routes that a test searched again, twice as hard and with other potentials, 4 ended with a saddle or a resting form over 0.1 eV lower, and 2 with one that much higher, by up to 23% of the barrier. Binding energies are less sure in proportion. The denser mesh moved 7 of them by 0.03 eV on average (9% of their size, and 0.06 eV at most), and the larger cells moved 10 by 0.04 eV (10%, and 0.14 eV at most).", "host": {"name": "ε-TaN", "structure": "the hexagonal ε phase", "space_group": "P-62m (189)", "r²SCAN lattice constants, Å": [5.201, 5.201, 2.909], "r²SCAN bulk modulus, GPa": 324, "supercell": "270 sites, at least 14.55 Å from their images", "formation energy, eV per atom": {"r²SCAN": -1.35, "PBEsol": -1.34, "RPBE": -0.98, "optB86b-vdW": -1.34}, "r²SCAN mean Bader charges, e": {"Ta": 1.72, "N": -1.72}, "r²SCAN chemical potentials, in eV from the pure elements'": {"Ta-rich": {"Ta": 0.0, "N": -2.7}, "N-rich": {"Ta": -2.7, "N": 0.0}}}, "values": {"migration barrier, eV": {"r²SCAN": 3.75, "PBEsol": 3.97, "RPBE": 3.39, "optB86b-vdW": 3.79}, "vacancy's formation energy, eV": {"against pure Ta": {"r²SCAN": 2.78, "PBEsol": 2.95, "RPBE": 2.15, "optB86b-vdW": 2.82}, "Ta-rich": {"r²SCAN": 2.78, "PBEsol": 2.95, "RPBE": 2.15, "optB86b-vdW": 2.82}, "N-rich": {"r²SCAN": 0.08, "PBEsol": 0.26, "RPBE": 0.19, "optB86b-vdW": 0.14}}, "activation energy with equilibrium vacancies, eV": {"Ta-rich": {"r²SCAN": 6.42, "PBEsol": 6.78, "RPBE": 5.63, "optB86b-vdW": 6.51}, "N-rich": {"r²SCAN": 3.75, "PBEsol": 4.09, "RPBE": 3.67, "optB86b-vdW": 3.83}}, "binding energy of the lowest pair, eV": {"r²SCAN": 0.11, "PBEsol": 0.14, "RPBE": -0.09, "optB86b-vdW": 0.09}, "activation energy at a fixed concentration of vacancies, eV": {"r²SCAN": 3.64, "PBEsol": 3.83, "RPBE": 3.48, "optB86b-vdW": 3.69}, "the path's highest hop that moves the guest": {"in which": "an atom of Ta moves 2.66 Å", "its top over the lowest pair, eV": {"r²SCAN": 3.75, "PBEsol": 3.97, "RPBE": 3.26, "optB86b-vdW": 3.79}}, "directions": "That barrier is for travel along [0 0 1] or any equivalent. A vacancy that goes further than 6.1 Å from the guest wasn't tried, and might open more directions at that barrier.", "migration barrier in all three dimensions (an upper bound), eV": {"r²SCAN": 5.27, "PBEsol": 5.28, "RPBE": 4.83, "optB86b-vdW": 5.13}, "agreement": "r²SCAN, PBEsol, RPBE and optB86b-vdW put the migration barrier from 3.39 to 3.97 eV, a spread of 15% of r²SCAN's value."}, "rates": {"about": "Each is log₁₀ of a rate in s⁻¹, as ν exp(−E/kT) with that functional's energy. ν is 3.6 THz, the frequency in a sine-shaped well of the limiting hop's r²SCAN height, length and mass. That leaves out the entropy and the number of equivalent hops, which can add two or more decades, and an error of 0.1 eV is 0.75 decades at 400 °C.", "one pair's passages over the highest saddle": {"100 °C": {"r²SCAN": -38.1, "PBEsol": -41.1, "RPBE": -33.3, "optB86b-vdW": -38.6}, "400 °C": {"r²SCAN": -15.5, "PBEsol": -17.2, "RPBE": -12.8, "optB86b-vdW": -15.8}, "800 °C": {"r²SCAN": -5.0, "PBEsol": -6.1, "RPBE": -3.4, "optB86b-vdW": -5.2}}}, "the lowest form, in r²SCAN": {"form": "The guest lies off the sites, 0.88 Å from the nearest. Empty sites: Ta (0.9 Å from the guest), Ta (2.0 Å from the guest).", "guest's nearest atoms' distances, Å": {"N": [2.22, 2.22, 2.23]}, "guest's Bader charge, e": 0.16, "guest's Bader volume, Å³": 17.5, "guest's moment, μB": 0.0, "relaxation volume, Å³": -4.7, "atoms around the guest (x y z from it, Å)": "N -1.03 1.78 0.85; N -1.03 -1.78 0.85; N 2.06 0.00 0.85; N -1.05 -1.82 -2.02; N -1.05 1.82 -2.02; N 2.11 0.00 -2.02; Ta -2.56 -1.52 -0.58; Ta -2.56 1.52 -0.58; Ta -0.03 -2.98 -0.58; Ta -0.03 2.98 -0.58; Ta 2.60 -1.46 -0.58; Ta 2.60 1.46 -0.58; N -3.14 0.00 0.88; N 1.57 -2.72 0.87; N 1.57 2.72 0.88"}, "the highest saddle, in r²SCAN": {"on a hop in which": "an atom of Ta moves 2.66 Å", "that atom's nearest atoms' distances, Å": {"N": [1.89, 1.91, 1.92]}, "guest's nearest atoms' distances, Å": {"N": [2.0, 2.01, 2.46]}, "guest's Bader charge, e": -0.12, "guest's Bader volume, Å³": 17.4, "guest's moment, μB": 0.01, "relaxation volume, Å³": 6.9, "atoms around the guest (x y z from it, Å)": "N 1.99 0.21 0.00; N -1.54 -1.29 0.00; N -1.38 2.04 0.00; Ta -0.32 -2.73 0.00; Ta -0.32 0.18 -2.95; Ta -0.32 0.18 2.95; N 1.59 -2.54 0.00; Ta 2.37 -1.31 -1.46; Ta 2.37 -1.31 1.46; N 1.28 2.93 0.00; Ta 2.34 1.71 -1.45; Ta 2.34 1.71 1.45; N 1.74 0.20 -2.89; N 1.74 0.20 2.89"}, "path": {"about": "Energies here are r²SCAN's with the quicker settings, over form A, which is the lowest with the final ones. These hops can be repeated without end, and each round advances the guest by 2.91 Å along [0 0 1] on average.", "forms": {"A": {"energy, eV": 0.0, "form": "The guest lies off the sites, 0.88 Å from the nearest. Empty sites: Ta (0.9 Å from the guest), Ta (2.0 Å from the guest)."}, "B": {"energy, eV": 3.21, "form": "The guest is on a site of Ta, 0.53 Å from its centre. Empty or shared sites: Ta (3.0 Å from the guest), Ta (3.8 Å from the guest). An atom of Ta (2.5 Å from the guest) lies off the sites, 1.96 Å from an atom of N."}, "C": {"energy, eV": 0.2, "form": "The guest is on a site of Ta, 0.46 Å from its centre. Empty site: Ta (3.1 Å from the guest)."}}, "hops": [{"from": "A", "to": "B", "in which": "an atom of Ta moves 1.47 Å and the guest moves 1.05 Å", "top, eV": 3.34}, {"from": "B", "to": "C", "in which": "an atom of Ta moves 2.14 Å", "top, eV": 3.59}, {"from": "C", "to": "C", "in which": "an atom of Ta moves 2.66 Å", "top, eV": 3.73}, {"from": "C", "to": "B", "in which": "an atom of Ta moves 2.14 Å", "top, eV": 3.59}, {"from": "B", "to": "A", "in which": "an atom of Ta moves 1.47 Å and the guest moves 1.05 Å", "top, eV": 3.34}, {"from": "A", "to": "A", "in which": "the guest moves 1.15 Å", "top, eV": 0.37}]}, "run_times": ["r²SCAN relaxation of the perfect supercell, in our DFT code (270 atoms): 568 s on 16 vCPUs (AMD EPYC).", "r²SCAN single points at the full cutoff, on the fine mesh with a search for lower electronic states, and on the coarse mesh, in our DFT code, 2 runs (269 to 270 atoms): 63 to 91 s each on one H200.", "single points in PBEsol, RPBE, optB86b-vdW, in our DFT code, 2 runs (269 to 270 atoms): 1,193 to 1,600 s each on 8 vCPUs (AMD EPYC, Intel Xeon).", "relaxations of a reference crystal or molecule in each functional, in our DFT code, 8 runs (1 to 6 atoms): 5 to 84 s each on 8 vCPUs (AMD EPYC, Intel Xeon).", "a search for forms and paths with the learned potential PET-OMat-S 1.0, which only proposes structures (269 atoms): 3,005 s on 8 vCPUs (Intel Xeon).", "a stretch of the search for the lowest path, which is many r²SCAN relaxations and elastic bands, in our DFT code (269 atoms): 1,904 s on one H100.", "r²SCAN single points at the full cutoff, on the fine mesh with a search for lower electronic states, and on the coarse mesh, in our DFT code, 6 runs (269 to 270 atoms): 82 to 128 s each on one H100.", "single points in PBEsol, RPBE, optB86b-vdW, in our DFT code, 2 runs (269 to 270 atoms): 23 to 140 s each on one H100.", "a search for single sites' forms with the learned potential PET-OMat-S 1.0, which only proposes structures, 2 runs (269 to 270 atoms): 714 to 2,452 s each on 4 vCPUs (AMD EPYC, Intel Xeon).", "r²SCAN relaxations of one site, in our DFT code, 2 runs (269 to 270 atoms): 1,953 to 2,210 s each on 8 vCPUs (AMD EPYC)."]}